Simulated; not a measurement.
{"what": "The passage of one Hf atom through monolayer 1H-WS₂ with a vacancy of one W and three of its S neighbours (cut from the upper face).", "series": ["Metals through monolayer 1H-WS₂ with a vacancy of one W and three of its S neighbours (cut from the upper face) (the metal changes)", "Hf through openings in monolayer 1H-WS₂ (the opening changes)"], "method": "Plane-wave PAW DFT in our DFT code, with a smooth cutoff about 330 eV, Gaussian smearing of 0.01 eV, a dipole correction and a search for lower electronic states at each minimum and top. Structures, and every value that names no other method, are from r²SCAN+rVV10 on Γ alone, at its own lattice constant. The values of HSE06+rVV10, rev-vdW-DF2, RPBE are single points at those structures, and not their own minima or saddles. HSE06's rVV10 has our DFT code's own fitted damping. RPBE has no dispersion. Each value under energies includes the change that r²SCAN+rVV10 gave on a Γ-centred 3×3 k-mesh. The periodic cell is neutral, with one guest, and the sheet free-standing, with no substrate, metal film or field. Energies are static, with no zero-point or thermal terms, and with collinear spin and no spin–orbit coupling.", "search": "The learned potential PET-MAD-S 1.6 proposed the structures: it dropped the atom on up to ten spots of each face (or of one, where they're alike) and put it at 16 random places in the sheet, all within 2.4 Å of the defect's middle. The minima and tops given here were then relaxed in r²SCAN+rVV10, with every atom free and the cell fixed, the tops by a climbing elastic band. The atom was also dropped into the widest channel in r²SCAN+rVV10 itself. The path is the lowest over all those hops, which may be joined through copies by symmetry. Hops that looked far lower than the highest weren't climbed. No path was tried on which the atom stays behind in place of one of the sheet's, so a lower route may exist. The landings and the path were chosen on the coarser k-mesh. In choosing the deepest minimum, one more within 0.15 eV of the lowest was also compared on the finer one.", "lab_check": "The barriers are unchecked, as we found no measured one for a metal's passage through a known opening. Against related measurements, mostly on supported sheets or bulk crystals, r²SCAN+rVV10 missed two of our marks. Taking a top under the free atom's energy plus 0.3 eV as passable, it gave 4 of 5 reported outcomes (3 of them inferred with DFT's help), but not the only one that was blocked, Au at bilayer silica. For K on graphene it gave a binding 46% (0.46 eV) stronger, and a height just over 7% lower, than those on graphite, against marks of 25% and 7%. It met our marks on 6 bond lengths in graphene's holes (1.2% off on average; 4 are EXAFS fits of N-doped carbon powders) and on adatoms' sites and magnetism (5 of 6 right, but not Co's site).", "known_errors": "The search can miss a lower path or minimum. A second one, with other random starts and twice the effort, moved 5 of 58 random cases' barriers by over 0.1 eV: one down by 0.4 eV (53%), and four up by 8 to 14%. Another learned potential led DFT to a barrier over 0.1 eV lower in 2 of 27 (by 4 to 5%), and to such a deeper minimum in 1 of 28 (by 7% of its binding). Cells about twice as large moved 10 barriers by 0.05 eV on average (1.5% of their mean, but 45% of the smallest), and their binding energies by up to 7%, though the cases that depend most on the k-mesh weren't among them. In 4 cases VASP, on the same structures, differed by up to 0.02 eV in the barrier (at most 8%) and up to 0.13 eV in the binding energy (29% of that one).", "definitions": "A minimum counts if the guest has pulled none of the sheet's atoms from its place and lies within 3.2 Å of the defect's axis, or else only where no other was found. A landing is the lowest such one that an atom dropped from that side relaxed into, which can lie within the sheet, or at which the proposed paths stopped at over 2.1 Å from the middle on that side, if the way from there has the same top. A barrier is the path's top over that landing, so it leaves out the energy to get away again afterwards. The binding energy is the free atom's and the empty sheet's, less that of the deepest minimum that counts, which needn't lie on the path. A height is over the sheet's middle plane, as that lies about the atom. The solid metal is hcp Hf.", "empty_sheet": {"cell": "W26S51", "unstrained_lattice_constant_A": 3.17, "faces_are_alike": false, "widest_straight_channel_radius_to_the_nuclei_A": 1.7, "cell_moment_muB": {"r²SCAN+rVV10": 0.0, "HSE06+rVV10": 0.0, "rev-vdW-DF2": 0.0, "RPBE": 0.0}, "highest_filled_and_lowest_empty_level_from_the_upper_vacuum_eV": {"r²SCAN+rVV10": [-5.67, -4.69], "HSE06+rVV10": [-5.92, -4.55]}, "about": "This is the lowest form that was found from starts near the plain cut. One whose atoms have hopped to other sites could be lower.", "largest_move_as_the_opening_relaxed_A": 2.45, "rebuilt": "Its lowest form that was found, which is used here, has moved one S from a height of -1.6 to 0.8 Å."}, "free_atom_moment_muB": {"r²SCAN+rVV10": 2.0, "HSE06+rVV10": 2.0, "rev-vdW-DF2": 2.0, "RPBE": 2.0}, "outcome": "From above the atom relaxes as far as it does from below, so no barrier was found on the way in. What holds it back is the depth of its minimum. From below, another drop stopped further out, at a height of -2.5 Å and 4.2 eV higher in r²SCAN+rVV10, and the hop in from there wasn't climbed. In r²SCAN+rVV10 the opening holds the atom 6.7 eV more tightly than the perfect sheet does, so getting away costs more than passing.", "energies": {"barrier_from_above_eV": {"r²SCAN+rVV10": 0.0}, "barrier_from_below_eV": {"r²SCAN+rVV10": 0.0}, "binding_energy_eV": {"r²SCAN+rVV10": 8.84, "HSE06+rVV10": 9.06, "rev-vdW-DF2": 8.5, "RPBE": 7.79}, "deepest_minimum_over_the_solid_metal_eV": {"r²SCAN+rVV10": -2.15}, "deepest_minimum_over_an_adatom_on_the_perfect_sheet_eV": {"r²SCAN+rVV10": -6.67, "HSE06+rVV10": -7.07, "rev-vdW-DF2": -6.48, "RPBE": -6.46}}, "agreement": {"binding_energy": "The 4 functionals span 1.27 eV (14% of r²SCAN+rVV10's value), and agree on the sign."}, "landing_from_above": {"height_A": -0.13, "nearest_neighbours_A": {"S": [2.44, 2.45, 2.45], "W": [3.09, 3.09, 3.16, 3.16, 3.17, 3.17]}, "guest_hirshfeld_moment_muB": 0.28, "guest_bader_charge_e": 1.64, "largest_move_of_a_sheet_atom_A": 0.89, "cell_moment_muB": {"r²SCAN+rVV10": 2.0, "HSE06+rVV10": 2.0, "rev-vdW-DF2": 2.0, "RPBE": 2.0}, "highest_filled_and_lowest_empty_level_from_the_upper_vacuum_eV": {"r²SCAN+rVV10": [-5.82, -5.56], "HSE06+rVV10": [-6.06, -5.53]}}, "structures": {"about": "Cartesian positions in Å, from r²SCAN+rVV10, of the guest and of 24 of the sheet's atoms about its way.", "cell": [[14.265, 8.236, 0.0], [-14.265, 8.236, 0.0], [0.0, 0.0, 17.0]], "empty": ["W 3.17 0.02 -0.01", "S 4.71 -0.87 1.56", "S 4.72 -0.92 -1.58", "S -2.96 1.71 1.44", "S -3.17 1.83 -1.69", "S 1.16 -0.67 0.84", "W -1.57 2.78 -0.19", "S 0.06 1.61 -1.25", "S -1.55 4.51 1.47", "W 1.62 2.80 -0.10", "S 3.09 1.85 1.53", "S 3.17 1.78 -1.62", "S 1.56 4.56 1.51", "W -1.62 -2.80 -0.10", "S -0.05 -3.60 1.53", "S 0.05 -3.64 -1.62", "W 1.57 -2.75 -0.01", "S 3.10 -3.64 1.56", "S 3.16 -3.63 -1.58", "S -3.17 -3.63 1.51", "S -3.15 -3.70 -1.64", "S -4.68 -0.91 1.47", "W -3.19 -0.04 -0.19", "S -1.36 -0.86 -1.25"], "landing_from_above": ["Hf 0.02 -0.01 -0.10", "W 3.11 -0.02 0.05", "S 4.71 -0.87 1.60", "S 4.67 -0.92 -1.53", "S -2.99 1.72 1.44", "S -3.19 1.84 -1.69", "S 1.49 -0.86 1.65", "W -1.55 2.73 -0.19", "S 0.05 1.83 -1.72", "S -1.54 4.48 1.46", "W 1.57 2.75 -0.13", "S 3.09 1.86 1.52", "S 3.16 1.75 -1.59", "S 1.55 4.52 1.48", "W -1.59 -2.73 -0.13", "S -0.06 -3.60 1.52", "S 0.06 -3.61 -1.59", "W 1.57 -2.68 0.05", "S 3.11 -3.65 1.60", "S 3.13 -3.58 -1.53", "S -3.14 -3.60 1.48", "S -3.14 -3.69 -1.66", "S -4.65 -0.91 1.46", "W -3.14 -0.02 -0.19", "S -1.56 -0.96 -1.72"]}, "run_times": ["relaxation with r²SCAN+rVV10 in our DFT code (3 atoms): 5 s on 8 vCPUs (AMD EPYC).", "starting structures, relaxed by the learned potential PET-MAD-S 1.6 (77 atoms): 60 s on 4 vCPUs (AMD EPYC).", "r²SCAN+rVV10 relaxations in our DFT code, with searches for lower electronic states, 30 runs (77 to 78 atoms): 67 to 1,602 s each on 16 vCPUs (AMD EPYC, Intel Xeon).", "a search for resting places and paths, by the learned potential PET-MAD-S 1.6 (78 atoms): 196 s on 8 vCPUs (Intel Xeon).", "single points in our DFT code, with searches for lower electronic states, by r²SCAN+rVV10, rev-vdW-DF2, RPBE, 5 runs (1 to 78 atoms): 61 to 1,778 s each on 16 vCPUs (AMD EPYC, AMD EPYC 9755).", "HSE06+rVV10 single point in our DFT code, started from r²SCAN+rVV10's, with searches for lower electronic states, 2 runs (78 atoms): 45 to 46 s each on one H100.", "HSE06+rVV10 single point in our DFT code, started from r²SCAN+rVV10's, with searches for lower electronic states, 2 runs (1 to 77 atoms): 17 to 36 s each on one H200.", "r²SCAN+rVV10 relaxation of the solid metal in our DFT code (2 atoms): 21 s on 8 vCPUs (AMD EPYC)."]}